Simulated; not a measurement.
{"formula": "TiTa3Cr8", "space_group": "R3m", "property": "plasma frequency and Fermi velocity", "method": {"name": "r²SCAN", "program": "The DFT code and BoltzTraP2 26.3.1", "known_error": "In our tests on 28 metals, its plasma frequencies missed the measured ones by 13% in the median and were mostly too high, most of all in the magnets Fe and FeSn, at 1.7 and 2.6 times the measured."}, "notes": ["BoltzTraP2 interpolated the bands from 6944 irreducible k-points. The sums over the Fermi surface are at 300 K, without spin–orbit coupling. The plasma frequency is Drude's, unscreened. All electrons are taken to have one mean free path λ, which isn't calculated. Correlations that make electrons heavier are left out.", "The remaining notes are on the crystal's structure and ground state.", "r²SCAN puts the magnetic metals Cr, Fe and Co too low in energy beside many of their compounds, so one that has been made can seem unstable, most of all where that element is among its competing phases."], "values": {"plasma_frequency_eV": 4.12, "rms_fermi_velocity_1e5_m_per_s": 3.7, "resistivity_times_mean_free_path_1e-16_ohm_m2": 11.7, "lowest_plasma_frequency_eV": 3.91, "highest_plasma_frequency_eV": 4.21, "resistivity_times_mean_free_path_along_best_axis_1e-16_ohm_m2": 11.1, "resistivity_times_mean_free_path_along_worst_axis_1e-16_ohm_m2": 13.1}, "structure": {"cell": {"a": 4.861, "c": 23.814}, "sites": [["Ti", "3a", 0, 0, 0], ["Ta", "3a", 0, 0, 0.1243], ["Ta", "3a", 0, 0, 0.4998], ["Ta", "3a", 0, 0, 0.6255], ["Cr", "3a", 0, 0, 0.3124], ["Cr", "3a", 0, 0, 0.8124], ["Cr", "9b", 0.1665, 0.8335, 0.8961], ["Cr", "9b", 0.1669, 0.8331, 0.3954]], "relaxed_in": "r²SCAN", "starting_structure": "a guess, made by putting other elements into another crystal's structure, and relaxing or resizing it with learned potentials"}, "ground_state": {"method": "r²SCAN", "program": "dft", "energy_above_hull_meV_per_atom": 55, "magnetic_order": "none"}, "notes_on_the_results": {"notes": ["The plasma frequency is 4.21 eV in the ab plane and 3.91 along c, with a root mean square of 4.12. On their own k-mesh, these sums have 0.64 states per eV and atom at the Fermi level.", "The resistivity times λ is 11.1 × 10⁻¹⁶ Ω m² in the ab plane and 13.1 along c, with a harmonic mean of 11.7."]}, "run_times": {"this_property": ["r²SCAN single point with band energies (12 atoms, 256 k-points, bands at 58 k-points): 34 s on 4 vCPUs (AMD EPYC).", "r²SCAN single point with band energies, 18 runs (12 atoms, 256 k-points): from 18 s (bands at 144 k-points) to 59 s (bands at 992 k-points) on 16 vCPUs (AMD EPYC), summing to 12 min.", "BoltzTraP2, band interpolation and Boltzmann transport, 5 runs (12 atoms, 10 bands): from 6 s (58 irreducible k-points) to 47 s (2,480 irreducible k-points) on 4 vCPUs (AMD EPYC), summing to 77 s.", "BoltzTraP2, band interpolation and Boltzmann transport (12 atoms, 10 bands, 6,944 irreducible k-points): 3.1 min on 32 vCPUs (AMD EPYC).", "Together these used 4.9 vCPU-hours."]}}